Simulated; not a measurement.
{"formula": "MgSc3Zr2N6", "space_group": "C2/m", "property": "Bader charges", "method": {"name": "r²SCAN, with Bader's analysis of the density", "program": "our DFT code", "known_error": "In our tests on over 100 crystals, our DFT code's and VASP's mean charges of an element differed by 0.01 e in the median, and by about 0.3 e at most, in perchlorates, where our DFT code's match a calculation with all the electrons."}, "notes": ["Sites are numbered by element in the order of the structure's list, and are given only where an element's atoms differ by 0.05 e or more.", "A Bader charge is not an oxidation state: in a salt it's usually smaller, and in an alloy it also counts how the atoms share the space.", "Our own script averages the atoms' charges, and gives any maximum of the density on a bond between two like atoms of a non-metal or metalloid to those atoms.", "Electrons between the atoms, as in an electride, count as an atom's unless the density has a maximum there."], "values": {"mean_charges_e": {"Mg": 1.72, "Sc": 1.85, "Zr": 2.21, "N": -1.95}, "charges_of_unlike_sites_e": {"N1": -1.91, "N2": -1.95, "N3": -1.99}, "mean_basin_volumes_Å3": {"Mg": 4.8, "Sc": 8.8, "Zr": 10.8, "N": 14.2}}, "structure": {"cell": {"a": 13.883, "b": 3.198, "c": 6.384, "beta": 103.43}, "sites": [["Mg", "2a", 0, 0, 0], ["Sc", "2c", 0, 0, 0.5], ["Sc", "4i", 0.3371, 0, 0.1652], ["Zr", "4i", 0.3377, 0, 0.6738], ["N", "4i", 0.1666, 0, 0.5815], ["N", "4i", 0.1676, 0, 0.0852], ["N", "4i", 0.4983, 0, 0.7451]], "relaxed_in": "r²SCAN", "starting_structure": "a calculated one from the Alexandria database"}, "ground_state": {"method": "r²SCAN", "program": "our DFT code", "energy_above_hull_meV_per_atom": 13, "magnetic_order": "none"}, "run_times": {"this_property": ["Our DFT code, r²SCAN single point with Bader charges (12 atoms, 756 k-points): 15 s on 16 vCPUs (AMD EPYC)."]}}